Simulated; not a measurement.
{"formula": "GaAlAs2", "space_group": "R3m", "property": "point defect", "of": {"defect": "As vacancy", "site": ["As", "3a", 0, 0, 0.6247]}, "method": {"name": "DD-RSH-CAM supercell at one k-point, with the atoms held where r²SCAN left them after a search in PBEsol, and corrected for its size", "program": "VASP 6.6.1, with our DFT code for the band gap and the permittivities, and pydefect 0.10.1 for the correction", "known_error": "Seven anion vacancies' levels were 0.2 eV from measured ones on average."}, "notes": ["Only the nearest neighbours are listed, so longer bonds may be left out.", "The remaining notes are on the crystal's structure and ground state.", "The gap in r²SCAN is typically 20 to 30% too narrow, by our tests."], "caution": "Some of these results are doubtful; see the notes after them.", "values": {"host_band_gap_eV": 1.92, "stable_charges": [3, 1, -1, -3], "further_charges_may_be_stable": true, "transition_levels": [{"charges": "+3/+1", "above_valence_band_eV": 0.29, "below_conduction_band_eV": 1.64}, {"charges": "+1/-1", "above_valence_band_eV": 0.93, "below_conduction_band_eV": 0.99}, {"charges": "-1/-3", "above_valence_band_eV": 1.76, "below_conduction_band_eV": 0.16}]}, "structure": {"cell": {"a": 4.012, "c": 19.652}, "sites": [["Ga", "3a", 0, 0, 0], ["Al", "3a", 0, 0, 0.4995], ["As", "3a", 0, 0, 0.125], ["As", "3a", 0, 0, 0.6247]], "relaxed_in": "r²SCAN", "starting_structure": "a calculated one from the Materials Project"}, "ground_state": {"method": "r²SCAN", "program": "our DFT code", "energy_above_hull_meV_per_atom": 3, "magnetic_order": "none"}, "notes_on_the_results": {"notes": ["Charges from +3 to −3 were calculated, in a supercell of 48 atoms whose images lie 10.6 Å apart. There, at one mean-value k-point, away from Γ, VASP relaxed 21 defect structures with PBEsol, and then, with r²SCAN, the best at each charge that the defect held. A relaxation stops, often at its first step in the second functional, once it is predicted to gain under 4 meV more in the first or 8 meV in the second, and that gain is counted. One that runs out of steps may have up to 50 meV left. The size correction (after Kumagai and Oba) uses a static permittivity of 11.7 to 11.8 by axis. Of two sites it is on the one that is lowest at a charge of +3, by 0.39 eV in PBEsol. Its other charges were started only there, and on another site its levels may differ.", "VASP then ran DD-RSH-CAM on seven of the defect's structures and on the perfect cell, with the atoms held. Those are the states that were stable in r²SCAN or might become so, and the hybrid hasn't tested any other charge. The valence-band top is the perfect cell's highest level, moved by r²SCAN's step from its k-point to the true top, and the gap of 1.9 eV is DD-RSH-CAM's by our DFT code. DD-RSH-CAM's share of exact exchange falls from 100% at short range to 10% at long range, which is the inverse of the crystal's electronic permittivity, and is half way between at 0.4 Å.", "As the Fermi level rises through the gap, the defect's charge goes from +3 to +1, then −1, then −3. (+3/+1) lies 0.29 eV above the valence-band top and 1.64 eV below the conduction-band bottom. It takes more than one electron at once (negative U), and there the charge +2 lies 0.14 eV higher. (+1/−1) lies 0.93 eV above the valence-band top and 0.99 eV below the conduction-band bottom. It takes more than one electron at once, but there the charge 0 lies 0.06 eV higher, so near that a negative U isn't shown. (−1/−3) lies 1.76 eV above the valence-band top and 0.16 eV below the conduction-band bottom. It takes more than one electron at once, but there the charge −2 lies 0.02 eV higher, so near that a negative U isn't shown.", "Counting from the valence-band top, the study from r²SCAN's energies, in HSE06's gap of 1.7 eV, has (+3/+1) at 0.17 eV; (+1/−1) at 0.78 eV; (−1/−2) at 1.50 eV; (−2/−3) at 1.56 eV. That puts (+3/+1) 1.55 eV, (+1/−1) 0.94 eV, (−1/−2) 0.21 eV and (−2/−3) 0.15 eV below HSE06's conduction-band bottom.", "At a charge of +3, its 3 nearest Ga (at first 2.46 Å away) move about 0.5 Å outwards, and its nearest Al (at first 2.46 Å away) moves about 0.55 Å outwards. At a charge of +1, its 3 nearest Ga (at first 2.46 Å away) move by up to 0.5 Å outwards and 0.4 Å inwards, and its nearest Al (at first 2.46 Å away) moves about 0.3 Å outwards. At a charge of −1, its 3 nearest Ga (at first 2.46 Å away) move about 0.45 Å inwards, and its nearest Al (at first 2.46 Å away) moves about 0.4 Å inwards. At a charge of −3, one Al atom nearby moves 1.2 Å towards the site, and then has 3 Ga at 2.64 Å and 3 As at 2.80 to 2.84 Å.", "That near the valence-band top, and at so high a charge, (+3/+1) may not lie in the gap at all, given the error of the correction for the cell's size. That near the conduction-band bottom, and at so high a charge, (−1/−3) may not lie in the gap at all, given the error of the correction for the cell's size."]}, "run_times": {"this_property": ["Our DFT code, r²SCAN DFPT permittivity and Born charges with their ground state (4 atoms, 256 k-points, 864-point k-mesh for the density and further k-points of its own for the field's response): 1.7 min on 4 vCPUs (Intel Xeon Platinum 8259CL).", "Our DFT code, RPA@r²SCAN dielectric matrix at one q-point with its ground state (4 atoms, 4 k-points, 820 empty bands, 150 eV screening cutoff): 8 s on 4 vCPUs (AMD EPYC).", "Our DFT code, DD-RSH-CAM single point (4 atoms, 196 k-points): 24 s on 16 vCPUs (AMD EPYC).", "Our DFT code, DD-RSH-CAM's screened stand-in single point with band energies (4 atoms, 196 k-points, bands at 1 k-point): 35 s on 16 vCPUs (AMD EPYC).", "Our DFT code, r²SCAN single point (4 atoms, 108 k-points): 4 s on 4 vCPUs (AMD EPYC).", "Our DFT code, HSE06 single point with band energies (4 atoms, 196 k-points, bands at 1 k-point): 27 s on 16 vCPUs (AMD EPYC).", "Our DFT code, r²SCAN single point with band energies (4 atoms, 196 k-points, bands at 4 k-points): 8 s on 4 vCPUs (AMD EPYC).", "Our DFT code, r²SCAN DFPT Γ-point phonons, permittivity and Born charges with their ground state (4 atoms, 256 k-points, 864-point k-mesh for the density and further k-points of its own for the field's response): 47 s on 4 vCPUs (AMD EPYC 9R45).", "pydefect, finite-size charge corrections, 30 runs: 2 to 3 s each on 4 vCPUs, summing to 72 s.", "Its runs, timed or not, include those on the perfect crystal, and the semilocal search for the defect's structures."]}}